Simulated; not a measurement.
{"property": "binding of a point defect to a dislocation", "host": "ZnO", "host_structure": "wurtzite", "dislocation": "threading screw (c-type) dislocation", "burgers_vector": "[0001], 5.21 Å long", "line": "[0001]", "form": "a bonding from a further search", "defect": "Ag in place of Zn", "series": ["Substitutes for Zn, and its vacancy, at the threading screw (c-type) dislocation in ZnO, by defect", "Ag in place of Zn at the dislocations of ZnO, by dislocation"], "definition": "The defect's energy in the perfect crystal less that at its best place found at the core, each over the same cell without it, so that a positive value means attraction. The defect is defined by the atoms added and removed, and may take any shape. The main value has the Fermi level at the middle of each method's own gap, and on each side the charge that HSE06 makes stable there, among those found. The cores' own bands keep their filling.", "cell": "A periodic cell of 672 atoms, 10.4 Å long along the line, has two straight dislocations of opposite sign. Each lies 19 Å from the nearest other, and the cell was strained to cancel its mean stress, except along the line. One dislocation takes the defect.", "method": "Plane-wave PAW DFT in our DFT code, at 0 K, with no vibrations or spin–orbit coupling. Every run has a cutoff of 330 eV (the middle of its fade, and below the program's default for many elements) and Gaussian smearing of 0.01 eV. r²SCAN relaxed the structures, at its own lattice. The values in HSE06 and a dielectric-dependent r²SCAN hybrid (23.0% exact exchange, which is 1/ε∞ in r²SCAN) are single points on those. Each supercell's energy follows our DFT code's search for lower electronic states, magnetic ones included. The reference is a perfect supercell of 672 atoms with the same length along the line. Forces are under 0.02 eV/Å, at the k-point (¼, ¼, ¼). Charged cells have Kumagai and Oba's correction, with r²SCAN's static permittivity (a mean of 9.1), and the two cells are aligned by the potential at the atoms farthest from the cores. A charge counts only where our own test finds its carriers bound to the defect, and not spread through the cell or along a core. A carrier that only a hybrid's own relaxation would trap is missed.", "search": "At the core the learned potential PET-MAD made 62 relaxations, from unlike sites and from random leaps. At each charge of the main search another learned potential relaxed 42 starts. DFT relaxed 18 structures: the lowest of those and some sites picked for their strain or bonding, and at other charges its own lowest and some with a bond opened. The perfect crystal was searched likewise, with 10 in DFT.", "known_errors": "This kind of calculation missed its small check against measurements. In Si, r²SCAN binds neutral O 44% and neutral B 90% more strongly than measured, and neutral Au 53% more weakly, though measurements average over sites. A weaker check of sites, mostly against images of nitride alloys, passed with 9 of 10: in eight cases in GaN, AlN and diamond (four from one experiment) r²SCAN puts the solute on the observed side of the core, as its size alone would, and in GaN it picks the dislocation that gathers more Al, but not the one that gathers more Mg. Binding energies in other hosts, and the charge levels, are unchecked. In 15 repeats, a cell with 1.8 times the atoms changed r²SCAN's binding by 0.025 eV (3%) on average, and by up to 0.08 eV (20%) for a charged dopant in GaAs. In 5, a longer line changed it by 0.016 eV (1%) on average. In 29 random cases, two searches from different seeds, one twice as wide and neither with exchanges of atoms, gave main values within 0.05 eV in 25. For a vacancy and an interstitial in SiC they differed by 0.6 and 0.7 eV (19 and 66%). In 6 cases the energy at some charge differed by over 0.1 eV, so the other charges and the levels are less sure. On 67 bindings in 14 semiconductors, r²SCAN in VASP differed by 0.024 eV (2%) on average, and at most by 0.18 eV (43%), for Cu in InP. That leaves out five in which VASP ended in another spin state, and those in which it gave no value. In 58 tests of r²SCAN, PBEsol and RPBE on small cells, these settings gave forces within 0.5% of those at 600 eV with the default cores.", "charge": {"at_the_core": 0, "in_the_perfect_crystal": -1}, "binding_energy_eV": {"r²SCAN": 1.51, "HSE06": 1.56, "dielectric-dependent r²SCAN hybrid": 1.58}, "agreement": "All find attraction. They span 0.07 eV, or 5% of their mean size.", "by_charge": {"+3": {"r²SCAN at the core": "leaves holes in a band", "r²SCAN in the perfect crystal": "leaves holes in a band"}, "+1": {"r²SCAN at the core": "4 O at 2.00–2.02 Å, 0.0 μB", "r²SCAN in the perfect crystal": "4 O at 2.17–2.23 Å, 2.0 μB", "binding_eV": {"r²SCAN": 1.83, "HSE06": 2.65}}, "0": {"r²SCAN at the core": "5 O at 2.22–2.64 Å, 1.0 μB", "r²SCAN in the perfect crystal": "4 O at 2.12–2.30 Å, 1.0 μB", "binding_eV": {"r²SCAN": 1.64, "HSE06": 1.7}}, "−1": {"r²SCAN at the core": "5 O + 1 Zn at 2.39–2.91 Å, 0.0 μB", "r²SCAN in the perfect crystal": "4 O at 2.29–2.30 Å, 0.0 μB", "binding_eV": {"r²SCAN": 1.47, "HSE06": 1.52}}}, "charge_levels": {"about": "Transitions between the charges that count, in eV above the perfect crystal's valence edge, so with no shallow, hydrogen-like ones. HSE06 has only the charges that r²SCAN makes stable, or nearly so, in or near its gap, at the core or in the crystal. The core's are given only within the window in which the clean core stays neutral, as judged by the clean array's bands and by opening or forming a bond to trap two carriers, with like trials of one. Here it's narrowed by a deeper trap, which separate runs found by relaxing a guest's charged form without the guest.", "r²SCAN": {"crystal's_gap": 1.26, "in_the_perfect_crystal": {"0/−1": 0.5}, "window": [0.1, 1.17], "at_the_core": {"+1/0": 0.19, "0/−1": 0.67}, "binding_eV_with_the_Fermi_level_at_the_window's_ends": [1.73, 1.47]}, "HSE06": {"crystal's_gap": 2.54, "in_the_perfect_crystal": {"+1/0": 0.01, "0/−1": 1.13}, "window": [0.81, 2.42], "at_the_core": {"+1/0": 0.96, "0/−1": 1.31}, "binding_eV_with_the_Fermi_level_at_the_window's_ends": [1.85, 1.52]}}, "by_place": {"about": "r²SCAN's binding at each unlike place that it relaxed, with the charge −1 there and in the perfect crystal.", "columns": ["x from the core's middle (Å)", "y", "the clean site's volume (% over the crystal's)", "nearest atoms", "binding (eV)"], "rows": [[0.9, -1.4, 7.7, "5 O + 1 Zn at 2.39–2.91 Å", 1.47], [-0.2, -0.8, 8.8, "4 O + 2 Zn at 2.26–2.56 Å", 1.19], [-0.3, -1.4, 3.2, "4 O + 2 Zn at 2.22–2.69 Å", 0.98], [-2.2, 2.1, -9.1, "3 O + 1 Zn at 2.09–2.53 Å", 0.47], [9.7, 10.3, 0.0, "4 O at 2.28–2.32 Å", -0.01, "between the dislocations"]]}, "structures_in_r²SCAN": {"about": "Of the main states. Atoms are given in Å from the guest, with z along the line, and at the core y normal to {1-100}. The crystal's nearest neighbours are 1.97 Å apart. A Löwdin charge depends on its basis, and suits only a comparison of the two places.", "clean_core": {"period_ang": 10.42, "in_10.42_ang_of_line": {"rings_of_3_4_5_or_7_atoms": {"4": 4}, "atoms_without_their_four_usual_neighbours": {"O bonded to 3 Zn": 2, "Zn bonded to 3 O": 2}}, "shortest_and_longest_bonds_ang": {"Zn–O": [1.87, 2.15]}, "least_and_greatest_bond_angle_deg": [79, 162]}, "at_the_core": {"ang_from_the_core's_middle": 1.7, "clean_site's_Voronoi_volume_percent_over_the_crystal's": 7.7, "clean_site's_neighbours": {"O": 4}, "electron's_potential_energy_at_the_clean_site_over_the_far_atoms'_eV": -0.58, "nearest_atoms": "5 O at 2.22–2.64 Å", "ang_off_its_site": 0.52, "host_atoms_that_moved_over_0.3_bonds": 0, "Lowdin_charge_e": 0.93, "moment_added_to_the_cell_muB": 1.0, "guest's_Hirshfeld_moment_muB": 0.35, "atoms": ["Ag 0.00 0.00 0.00", "O 0.80 -0.28 2.05", "O 2.19 0.59 -0.19", "O -1.03 0.39 -2.03", "O -2.24 -0.47 0.50", "O 0.77 -2.31 -1.02", "O -1.05 2.78 -0.62", "Zn 2.12 0.37 -2.19", "Zn -2.67 -0.51 -1.47", "Zn -0.29 0.87 3.03", "Zn 0.73 -2.28 2.14", "Zn -0.86 2.96 1.41", "Zn 2.37 2.27 0.90", "Zn -0.91 -3.21 -0.74", "Zn -1.34 2.19 -2.40", "O -0.76 -3.22 1.26"]}, "in_the_perfect_crystal": {"nearest_atoms": "4 O at 2.29–2.30 Å", "ang_off_its_site": 0.03, "host_atoms_that_moved_over_0.3_bonds": 0, "Lowdin_charge_e": 0.65, "moment_added_to_the_cell_muB": 0.0, "charge_correction_eV": 0.06, "atoms": ["Ag 0.00 0.00 0.00", "O 0.00 0.00 2.29", "O 0.00 2.15 -0.81", "O -1.86 -1.08 -0.81", "O 1.87 -1.08 -0.81", "Zn -1.65 -0.95 2.56", "Zn 0.00 1.90 2.56", "Zn 1.65 -0.95 2.56", "Zn -3.26 0.00 -0.06", "Zn -1.63 2.82 -0.06", "Zn -1.63 -2.82 -0.06", "Zn 1.63 2.82 -0.06", "Zn 3.26 0.00 -0.06", "Zn 1.63 -2.82 -0.06", "Zn -1.61 -0.93 -2.71", "Zn 0.00 1.86 -2.71", "Zn 1.62 -0.93 -2.71", "O 0.00 0.00 -3.35"]}}, "run_times": ["r²SCAN relaxation of the host alone in the dipole's cell, with a search for lower electronic states, in our DFT code (672 atoms): 1,068 s on 32 vCPUs (AMD EPYC).", "a search of a defect's sites and shapes, with the learned potential PET-MAD, 2 runs (672 atoms): 183 to 224 s each on 16 vCPUs (AMD EPYC, Intel Xeon).", "r²SCAN relaxation of the defect in the dipole's cell, with a search for lower electronic states, in our DFT code, 18 runs (672 atoms): 52 to 361 s each on one H100.", "relaxations with a learned potential, and not DFT, 8 runs (672 atoms): 4 to 15 s each on one shared H100.", "r²SCAN relaxation of the host after the guest has left, in the dipole's cell, with a search for lower electronic states, in our DFT code, 2 runs (672 atoms): 42 s each on one H100.", "HSE06 single point of the defect in the dipole's cell, with a search for lower electronic states, in our DFT code, 3 runs (672 atoms): 90 to 94 s each on one H100.", "HSE06 single point of the host alone in the dipole's cell, with a search for lower electronic states, in our DFT code (672 atoms): 81 s on one H200.", "r²SCAN relaxation of carriers that the clean core traps, in the dipole's cell, with a search for lower electronic states, in our DFT code, 2 runs (672 atoms): 901 to 4,729 s each on 32 vCPUs (AMD EPYC).", "r²SCAN relaxation of carriers that the clean core traps, in the dipole's cell, with a search for lower electronic states, in our DFT code, 7 runs (672 atoms): 38 to 135 s each on one H100.", "HSE06 single point of carriers that the clean core traps, in the dipole's cell, with a search for lower electronic states, in our DFT code (672 atoms): 85 s on one H100.", "dielectric-dependent r²SCAN hybrid single point of the defect in the dipole's cell, with a search for lower electronic states, in our DFT code (672 atoms): 137 s on one H100.", "dielectric-dependent r²SCAN hybrid single point of the host alone in the dipole's cell, with a search for lower electronic states, in our DFT code (672 atoms): 113 s on one H100.", "r²SCAN relaxation of the host alone in the perfect supercell, with a search for lower electronic states, in our DFT code (672 atoms): 620 s on 32 vCPUs (AMD EPYC).", "r²SCAN relaxation of the defect in the perfect supercell, with a search for lower electronic states, in our DFT code, 10 runs (672 atoms): 51 to 352 s each on one H100.", "HSE06 single point of the defect in the perfect supercell, with a search for lower electronic states, in our DFT code, 3 runs (672 atoms): 88 to 278 s each on one H100.", "HSE06 single point of the host alone in the perfect supercell, with a search for lower electronic states, in our DFT code (672 atoms): 86 s on one H200.", "dielectric-dependent r²SCAN hybrid single point of the defect in the perfect supercell, with a search for lower electronic states, in our DFT code (672 atoms): 111 s on one H100.", "dielectric-dependent r²SCAN hybrid single point of the host alone in the perfect supercell, with a search for lower electronic states, in our DFT code (672 atoms): 106 s on one H200."]}